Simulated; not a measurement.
{"material": "amorphous Si₆₀B₄₀ oxynitride with 59% N", "family": "silicate glasses and oxynitrides", "design": {"base": "Si", "second": "B", "second_percent": 40, "third": null, "third_percent": 0, "fourth": null, "fourth_percent": 0, "nitrogen": 59}, "nominal_atomic_percent": {"B": 16.74, "N": 34.31, "O": 23.84, "Si": 25.11}, "method": "One cell of this glass, which learned potentials quenched from the melt and DFT then relaxed. One cell's values scatter about the glass's. Springs kept the hot anions from pairing. So fast a quench leaves more disorder than a real glass has, and the composition may really crystallise or unmix. VASP then calculated the cells in r²SCAN+rVV10 at one k-point, without spin. A cell counts as relaxed if no force is over 0.15 eV/Å. A learned potential proposes how the ions follow a strain or a field, and directions in which it slides are pinned. That can leave one cell's modulus a fifth too high. The moduli are Voigt's averages, an upper bound. Neighbours are counted within 1.32 times the cation's usual distance to its three nearest anions, and their means are over the cations. The mean bond length averages each kind of bond's median. The formation energy is from the elements' crystals and molecules, whose runs had their own cutoff and k-meshes, with no correction. The electrons' responses are plain r²SCAN's. The spectrum is of independent electrons on a finer mesh, with the empty bands raised by HSE06's shift. Tauc's line is fitted where α is 30,000 to 200,000 per cm, and no gap is given where it ends well below the cells' lowest transitions. The index is at 633 nm, from ε∞ in a finite field, with that spectrum's dispersion.", "check_against_measurements": {"summary": "Against measurements on dense films and bulk glasses of oxides and oxynitrides, this method's mean error, and its root-mean-square error in a change, were: density 1% low and 5% (45 cases); Young's modulus 18% low and 21% (29 cases); index 1% high and 3% (34 cases); dielectric constant κ 3% low and 37% (76 cases); Tauc gap 13% low and 23% (31 cases, and 1 with no value). Over amorphous materials of all sorts, they were 1% high and 2% for 50 bond lengths, and 1% high and 13% for 53 coordination numbers. No formation energy or thermal conductivity was compared.", "properties": {"density": {"bar": "met", "least_change_taken_as_resolved": "12%"}, "Young's modulus": {"bar": "missed, with an error in a change of 21% (23% among films), against a bar of 11% and 64% for predicting no change", "least_change_taken_as_resolved": "26%"}, "refractive index": {"bar": "missed, with an error in a change of 4.1% among films, against a bar of 3.5% and 19% for predicting no change", "least_change_taken_as_resolved": "7%"}, "dielectric constant κ": {"bar": "missed, with an error in a change of 37% (45% among films), against a bar of 15% and 90% for predicting no change", "least_change_taken_as_resolved": "57%"}, "Tauc gap": {"bar": "missed, with an error in a change of 23%, against a bar of 9% and 39% for predicting no change", "least_change_taken_as_resolved": "26%"}, "mean bond length": {"bar": "missed, with an error in a change of 2.7% among films, against a bar of 2% and 22% for predicting no change", "least_change_taken_as_resolved": "4%"}, "mean coordination number": {"bar": "missed, with an error in a change of 13% (15% among films), against a bar of 10% and 69% for predicting no change", "least_change_taken_as_resolved": "17%"}}}, "caution": "Some of these results are doubtful; see the notes after them.", "atoms_in_the_cell": {"B": 17, "N": 35, "O": 25, "Si": 26}, "density_g_per_cm3": 2.659, "youngs_modulus_gpa": 164.479, "mean_coordination": 3.581, "mean_bond_length_angstrom": 1.612, "formation_energy_ev_per_atom": -1.676, "static_dielectric_constant": 6.062, "refractive_index": 1.818, "tauc_gap_ev": 4.44, "bulk_modulus_gpa": 117.684, "shear_modulus_gpa": 64.906, "electronic_dielectric_constant": 3.228, "hse06_gap_between_levels_at_gamma_ev": 3.466, "failures": [], "structure_from_the_learned_potential": {"cubic_cell_side_angstrom": 10.419, "positions_angstrom": {"B": [[2.402, 6.849, 1.111], [8.851, 6.625, 1.011], [1.912, 0.618, 1.471], [7.867, 5.342, 5.513], [8.575, 9.618, 9.774], [2.491, 6.072, 3.826], [10.317, 0.848, 6.99], [3.3, 9.061, 1.364], [3.432, 9.223, 8.125], [10.031, 7.888, 8.78], [6.822, 2.129, 8.748], [4.497, 6.901, 4.992], [8.004, 4.096, 7.76], [6.912, 0.711, 0.451], [7.583, 3.178, 4.697], [8.461, 9.49, 4.914], [3.301, 5.084, 7.406]], "N": [[1.476, 1.548, 2.495], [10.262, 3.891, 2.732], [2.25, 9.851, 8.802], [2.28, 6.129, 7.487], [7.458, 3.406, 8.951], [2.04, 6.242, 2.41], [9.14, 7.195, 7.904], [4.583, 8.81, 2.076], [3.252, 0.095, 1.254], [1.354, 4.22, 9.195], [0.839, 1.784, 7.758], [9.486, 4.339, 7.873], [8.962, 6.281, 2.416], [7.983, 4.517, 4.379], [7.477, 4.086, 1.717], [9.99, 9.169, 9.389], [6.134, 1.338, 9.786], [2.195, 4.668, 4.157], [4.174, 1.12, 3.51], [6.483, 1.431, 7.446], [8.534, 5.7, 10.268], [6.419, 7.331, 7.434], [4.836, 9.511, 8.509], [4.564, 5.259, 8.156], [9.487, 8.902, 4.013], [6.414, 0.613, 1.847], [2.993, 6.079, 10.348], [6.692, 2.413, 3.887], [7.247, 4.845, 6.813], [7.723, 0.269, 4.721], [0.425, 6.788, 9.403], [3.059, 6.956, 4.819], [2.222, 8.273, 0.8], [5.674, 4.819, 0.193], [1.955, 9.794, 4.075]], "O": [[8.226, 0.259, 0.17], [3.792, 1.383, 7.896], [8.259, 9.051, 6.215], [2.129, 2.098, 5.047], [4.459, 3.3, 5.034], [8.2, 2.633, 5.774], [5.008, 5.827, 5.675], [0.297, 0.017, 6.036], [5.342, 7.827, 4.499], [0.035, 2.588, 0.503], [9.002, 0.958, 7.313], [5.616, 6.203, 2.515], [8.962, 8.02, 1.053], [5.383, 7.316, 9.874], [2.194, 3.87, 1.365], [7.185, 8.356, 2.87], [7.471, 8.992, 9.177], [3.278, 8.451, 7.027], [8.153, 6.658, 5.429], [4.788, 3.674, 2.518], [0.89, 0.111, 0.708], [2.864, 3.936, 6.805], [8.974, 1.482, 2.591], [0.84, 7.953, 5.862], [2.438, 1.99, 9.936]], "Si": [[7.492, 1.088, 3.178], [4.622, 5.863, 9.8], [9.486, 5.835, 8.854], [7.977, 7.582, 6.769], [5.666, 7.793, 2.9], [6.041, 8.316, 8.785], [0.635, 9.28, 4.868], [1.444, 4.587, 2.614], [1.813, 5.911, 9.115], [0.406, 3.374, 8.104], [8.764, 7.972, 2.756], [5.801, 5.774, 7.087], [1.203, 9.309, 10.126], [5.024, 2.585, 3.715], [7.357, 4.416, 0.003], [2.281, 7.382, 6.286], [7.717, 1.146, 6.289], [5.225, 0.733, 8.403], [2.871, 3.516, 5.236], [5.832, 4.711, 1.882], [4.714, 0.154, 2.195], [10.342, 2.239, 2.141], [2.325, 1.135, 8.56], [8.709, 4.666, 2.818], [2.409, 0.942, 3.879], [1.52, 3.159, 0.115]]}}, "structure_relaxed_by_dft": {"cubic_cell_side_angstrom": 10.406, "positions_angstrom": {"B": [[2.383, 6.854, 1.115], [8.842, 6.619, 0.983], [1.915, 0.626, 1.465], [7.849, 5.337, 5.509], [8.577, 9.609, 9.777], [2.471, 6.067, 3.834], [10.315, 0.84, 6.993], [3.303, 9.059, 1.335], [3.435, 9.211, 8.114], [10.006, 7.889, 8.765], [6.832, 2.124, 8.736], [4.501, 6.906, 4.982], [8.002, 4.079, 7.734], [6.915, 0.718, 0.457], [7.57, 3.174, 4.693], [8.452, 9.475, 4.905], [3.28, 5.081, 7.403]], "N": [[1.474, 1.536, 2.5], [10.25, 3.885, 2.725], [2.251, 9.839, 8.782], [2.262, 6.123, 7.491], [7.463, 3.397, 8.937], [2.016, 6.24, 2.413], [9.127, 7.191, 7.886], [4.591, 8.802, 2.043], [3.253, 0.108, 1.247], [1.338, 4.213, 9.195], [0.853, 1.77, 7.745], [9.479, 4.338, 7.841], [8.961, 6.276, 2.395], [7.968, 4.512, 4.374], [7.464, 4.086, 1.715], [9.974, 9.171, 9.367], [6.141, 1.343, 9.778], [2.19, 4.654, 4.155], [4.167, 1.119, 3.513], [6.483, 1.421, 7.433], [8.511, 5.692, 10.243], [6.402, 7.325, 7.435], [4.833, 9.494, 8.52], [4.546, 5.263, 8.139], [9.479, 8.895, 4.003], [6.402, 0.616, 1.845], [2.984, 6.078, 10.348], [6.676, 2.413, 3.879], [7.237, 4.831, 6.804], [7.719, 0.263, 4.71], [0.41, 6.786, 9.41], [3.061, 6.933, 4.827], [2.212, 8.274, 0.795], [5.657, 4.79, 0.185], [1.977, 9.773, 4.104]], "O": [[8.228, 0.266, 0.18], [3.805, 1.385, 7.88], [8.239, 9.052, 6.211], [2.117, 2.085, 5.051], [4.446, 3.296, 5.044], [8.215, 2.615, 5.747], [5.044, 5.833, 5.642], [0.28, 0.003, 6.029], [5.327, 7.846, 4.474], [0.04, 2.579, 0.502], [8.999, 0.963, 7.318], [5.591, 6.191, 2.506], [8.964, 8.027, 1.032], [5.385, 7.293, 9.884], [2.201, 3.864, 1.366], [7.176, 8.346, 2.841], [7.46, 8.975, 9.191], [3.285, 8.443, 7.012], [8.124, 6.659, 5.423], [4.763, 3.677, 2.524], [0.891, 0.12, 0.703], [2.83, 3.935, 6.803], [8.957, 1.487, 2.586], [0.83, 7.926, 5.864], [2.447, 1.986, 9.918]], "Si": [[7.477, 1.085, 3.177], [4.605, 5.848, 9.79], [9.473, 5.825, 8.827], [7.955, 7.584, 6.766], [5.658, 7.783, 2.878], [6.035, 8.299, 8.793], [0.639, 9.259, 4.874], [1.446, 4.579, 2.614], [1.796, 5.905, 9.121], [0.404, 3.366, 8.087], [8.759, 7.967, 2.74], [5.791, 5.759, 7.078], [1.198, 9.306, 10.101], [5.013, 2.587, 3.719], [7.344, 4.397, 10.404], [2.28, 7.367, 6.289], [7.716, 1.135, 6.28], [5.23, 0.727, 8.4], [2.855, 3.507, 5.24], [5.816, 4.698, 1.875], [4.704, 0.16, 2.193], [10.331, 2.232, 2.138], [2.334, 1.135, 8.538], [8.697, 4.663, 2.813], [2.406, 0.936, 3.887], [1.528, 3.153, 0.114]]}}, "notes_on_the_results": {"known_limit": "Over the 6 cells of amorphous Si₆₀B₄₀ oxynitride with 59% N, 8 of the 102 B atoms have only two neighbours. The learned potential's fast quench often leaves such atoms, so boron's coordination here, and the properties that depend on it, needn't be a real glass's."}, "run_times": ["melt and quench on the learned potential PET-MAD-S 1.6 (with VASP's single points, to correct its pressure), 6 runs (100 to 103 atoms): 3,240 to 15,683 s each on 4 vCPUs (AMD EPYC, Intel Xeon).", "r²SCAN+rVV10 relaxation in VASP, 6 runs (100 to 103 atoms): 229 to 402 s each on 16 vCPUs (AMD EPYC, Intel Xeon).", "r²SCAN response to a field in VASP, 4 runs (100 to 103 atoms): 749 to 1,369 s each on 16 vCPUs (AMD EPYC, Intel Xeon).", "r²SCAN+rVV10 force constants in VASP, 4 runs (100 to 103 atoms): 402 to 756 s each on 16 vCPUs (AMD EPYC, Intel Xeon).", "r²SCAN+rVV10 elastic constants in VASP, 6 runs (100 to 103 atoms): 501 to 923 s each on 16 vCPUs (AMD EPYC, Intel Xeon).", "HSE06 levels in VASP, 4 runs (100 to 103 atoms): 132 to 153 s each on 16 vCPUs (AMD EPYC, Intel Xeon).", "r²SCAN optical spectrum in VASP, 4 runs (100 to 103 atoms): 453 to 713 s each on 16 vCPUs (AMD EPYC).", "r²SCAN response to a field in VASP (again, by damped steps, as the Born charges had missed their sum rule) (103 atoms): 2,344 s on 16 vCPUs (AMD EPYC)."]}